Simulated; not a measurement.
{"material": "P6₃/mmc V₂AlC(0001) on R-3m Y₂C(0001)", "family": "joints between two conductors", "design": {"substrate": "Y2C", "film": "V2AlC", "fit": 1}, "method": "One abrupt interface between two stoichiometric slabs in vacuum, at 0 K, with the film strained to the substrate. Indices are on the axes of each space group's standard setting. Each crystal was relaxed beforehand in r²SCAN+rVV10 in VASP. The learned potential PET-MAD ranked its faces and endings, and with D3 chose the arrangement, and but for magnetic metals and some other magnets set the film's thinning and inner displacements and each slab's far face, which DFT holds as they are. r²SCAN+rVV10 in our DFT code (PAW, 480 eV, dipole correction) relaxed up to 6 Å on each side of the interface, and the same atoms of each slab alone, for up to three pairs of endings. The values are those of the pair with the highest work of separation less the cost of its two cuts, which is the potential's less what the bare slabs gain in DFT.", "check_against_measurements": {"summary": "The works were compared with published values for 30 pairs. The 6 pairs of solid elements, whose values rest on estimated surface energies, were 0.27 J/m² off (root mean square), but the 24 of a metal on a carbide, nitride or boride, mostly measured as liquid drops and then raised by 28% (the median by which the solid metals' calculated surface energies exceed their liquids' measured surface tensions), were 1.3 J/m² too high on average, and their differences hardly beat predicting none (1.15 against 1.26 J/m²). The work functions of 41 faces, nearly all of elements, were 0.31 eV off, and 0.11 eV too low on average. Works between other compounds, and the distance, are unchecked. About a fifth of the library was added after this comparison: most of its magnets, ordered alloys and semimetals, every crystal of over 24 atoms, and those with Pr, Nd or a noble gas.", "properties": {"work of separation": {"bar": "missed, with an error in a change of 1.18 J/m², against a bar of 0.45 and 1.44 for predicting no change", "least_change_taken_as_resolved": "1.45 J/m²"}, "contact potential": {"bar": "missed, with an error in a change of 0.41 eV, against a bar of 0.30 and 0.82 for predicting no change", "least_change_taken_as_resolved": "0.45 eV"}}}, "warnings": ["Nothing tests how far the two crystals would react in time, or whether this interface could be grown. Other faces, endings or oxygen contents can give very different values."], "substrate": {"formula": "Y2C", "space_group": "R-3m", "lattice_lengths_A": [3.61, 3.61, 18.305], "face": "(0001)", "cells_in_the_ending": 1, "outer_planes_before_relaxing": "Y, C at 1.3 Å, Y at 2.7 Å", "on_the_relaxed_bare_face": "each element's outermost atom lies at a depth of 0.0 Å for Y and 1.2 Å for C", "bare_work_function_eV": 4.01}, "film": {"formula": "V2AlC", "space_group": "P6_3/mmc", "lattice_lengths_A": [2.88, 2.88, 13.097], "face": "(0001)", "cells_in_the_ending": 1, "outer_planes_before_relaxing": "V, C at 1.1 Å, V at 2.3 Å", "on_the_relaxed_bare_face": "each element's outermost atom lies at a depth of 0.0 Å for V, 1.0 Å for C and 4.4 Å for Al", "note": "The lattice lengths are the unstrained crystal's, and the bare levels the strained film's.", "bare_work_function_eV": 4.92}, "fit": "19 cells of V₂AlC(0001) on 12 of Y₂C(0001), with [8-1-70] along [10-10], in 135.4 Å² and 224 atoms; the film is strained by −0.4% and −0.4% in the plane and +0.2% along its normal", "values": {"work_of_separation_J_per_m2": 3.09, "shortest_distance_across_A": 2.97, "contact_potential_eV": 0.91}, "standard_errors": {}, "definitions": {"work_of_separation_J_per_m2": "The energy to part the interface into two relaxed slabs, with the film still strained.", "shortest_distance_across_A": "The shortest distance between an atom of the substrate and one of the film.", "contact_potential_eV": "The film's work function less the substrate's, on the bare faces that join."}, "search": ["the learned potential PET-MAD, with D3's dispersion, relaxed 32 placings of 2 pairs of endings, and has a work of separation of 3.36 J/m² for this one", "Y₂C ends, before relaxing and in one cell of its face, in Y, C at 1.3 Å, Y at 2.7 Å", "V₂AlC ends, before relaxing and in one cell of its face, in V, C at 1.1 Å, V at 2.3 Å"], "other_endings": ["in the same DFT with V₂AlC ending in Al, V at 2.1 Å, which ranks 0.48 J/m² behind: contact potential +0.24 eV and work of separation 2.56 J/m², with a bare work function of 4.25 eV for V₂AlC and Al–Y nearest across (its joined cell's furthest atom, of Al, moved 0.26 Å)"], "bonding": "shortest distance across 2.97 Å (V–Y, the film's atom first); contacts within 1.17 times their covalent radii and 0.7 Å of both atoms' shortest: V–Y 19.9 per nm² at 2.97–3.53 Å", "structure": {"cell_A": [[0.0, 12.506, 0.0], [-10.831, -6.253, 0.0], [0.0, 0.0, 35.84]], "symbols": "Y C Y Y C Y Y C Y Y C Y Y C Y Y C Y Y C Y Y C Y Y C Y Y C Y Y C Y Y C Y Y C Y Y C Y Y C Y Y C Y Y C Y Y C Y Y C Y Y C Y Y C Y Y C Y Y C Y Y C Y Al V C V Al V C V Al V C V Al V C V Al V C V Al V C V Al V C V Al V C V Al V C V Al V C V Al V C V Al V C V Al V C V Al V C V Al V C V Al V C V Al V C V Al V C V Al V C V Al V C V Al V C V Al V C V Al V C V Al V C V Al V C V Al V C V Al V C V Al V C V Al V C V Al V C V Al V C V Al V C V Al V C V Al V C V Al V C V Al V C V Al V C V Al V C V", "substrate_atoms": 72, "positions_from_the_learned_potential_A": [[-9.01, -1.03, 6.58], [-7.21, -2.07, 7.87], [-9.01, -3.11, 9.26], [-7.23, -2.11, 12.72], [-9.05, -3.15, 13.99], [-9.05, -1.07, 15.43], [-5.4, -1.03, 6.58], [-3.6, -2.07, 7.87], [-5.4, -3.11, 9.26], [-3.63, 10.4, 12.74], [-5.43, 9.36, 14.03], [-5.45, -1.07, 15.43], [-7.2, 2.1, 6.58], [-5.4, 1.06, 7.87], [-7.2, 0.01, 9.26], [-5.42, 1.02, 12.72], [-7.22, -0.03, 14.0], [-7.25, 2.05, 15.41], [-9.01, 5.22, 6.58], [-7.21, 4.18, 7.87], [-9.01, 3.14, 9.26], [-7.24, 4.15, 12.71], [-9.04, 3.1, 14.0], [-9.04, 5.21, 15.41], [-3.59, 2.1, 6.58], [-1.79, 1.06, 7.87], [-3.59, 0.01, 9.26], [-1.83, 1.02, 12.73], [-3.63, -0.02, 14.03], [-3.62, 2.06, 15.41], [-5.4, 5.22, 6.58], [-3.6, 4.18, 7.87], [-5.4, 3.14, 9.26], [-3.62, 4.16, 12.72], [-5.43, 3.11, 14.0], [-5.42, 5.18, 15.41], [-7.2, -4.16, 6.58], [-5.4, 7.31, 7.87], [-7.2, 6.27, 9.26], [-5.43, 7.29, 12.72], [-7.24, 6.23, 14.0], [-7.23, 8.32, 15.42], [-10.81, -4.16, 6.58], [-9.01, -5.2, 7.87], [-10.81, -6.24, 9.26], [-9.05, 7.27, 12.71], [-0.03, 12.48, 14.0], [-0.01, 2.07, 15.43], [-1.79, 5.22, 6.58], [-10.82, -2.07, 7.87], [-1.79, 3.14, 9.26], [-0.02, 4.15, 12.72], [-1.83, 3.12, 13.99], [-1.81, 5.18, 15.43], [-3.59, 8.35, 6.58], [-1.79, 7.31, 7.87], [-3.59, 6.27, 9.26], [-1.82, 7.28, 12.73], [-3.63, 6.25, 14.0], [-3.62, 8.31, 15.44], [-10.81, 2.1, 6.58], [-9.01, 1.06, 7.87], [-10.81, 0.01, 9.26], [-9.04, 1.01, 12.71], [-0.01, 6.24, 13.99], [-0.02, 8.32, 15.41], [-1.79, -1.03, 6.58], [-10.82, 4.18, 7.87], [-1.79, 9.39, 9.26], [-0.02, 10.4, 12.72], [-1.82, 9.37, 14.03], [-1.82, -1.05, 15.43], [-3.24, 7.1, 29.26], [-3.43, 8.74, 27.05], [-1.91, 8.08, 25.93], [-3.24, 7.09, 24.79], [-3.43, 8.74, 22.64], [-3.23, 7.07, 20.49], [-1.9, 8.09, 19.37], [-3.41, 8.77, 18.3], [-3.81, -0.47, 29.26], [-4.0, 1.17, 27.05], [-2.48, 0.51, 25.93], [-3.81, -0.47, 24.79], [-4.0, 1.17, 22.64], [-3.82, -0.45, 20.52], [-2.5, 0.52, 19.36], [-4.04, 1.13, 18.25], [-4.95, 9.4, 29.26], [-5.14, -1.46, 27.05], [-3.62, 10.39, 25.93], [-4.95, 9.4, 24.79], [-5.14, -1.46, 22.64], [-4.96, 9.39, 20.52], [-3.62, 10.39, 19.43], [-5.12, -1.5, 18.29], [-6.09, 6.77, 29.26], [-6.28, 8.41, 27.05], [-4.76, 7.75, 25.93], [-6.09, 6.77, 24.79], [-6.28, 8.41, 22.64], [-6.1, 6.75, 20.48], [-4.74, 7.75, 19.37], [-6.22, 8.4, 18.25], [-4.38, 4.46, 29.26], [-4.57, 6.11, 27.05], [-3.05, 5.45, 25.93], [-4.38, 4.46, 24.79], [-4.57, 6.11, 22.64], [-4.38, 4.46, 20.46], [-3.03, 5.45, 19.32], [-4.54, 6.14, 18.23], [-5.52, 1.83, 29.26], [-5.71, 3.47, 27.05], [-4.19, 2.82, 25.93], [-5.52, 1.83, 24.79], [-5.71, 3.47, 22.64], [-5.53, 1.84, 20.48], [-4.19, 2.81, 19.32], [-5.72, 3.46, 18.22], [-6.66, -0.8, 29.26], [-6.85, 0.84, 27.05], [-5.33, 0.18, 25.93], [-6.66, -0.8, 24.79], [-6.85, 0.84, 22.64], [-6.68, -0.8, 20.48], [-5.35, 0.17, 19.37], [-6.84, 0.8, 18.23], [-7.8, -3.44, 29.26], [-7.99, -1.79, 27.05], [-6.47, -2.45, 25.93], [-7.8, -3.44, 24.79], [-7.99, -1.79, 22.64], [-7.82, -3.45, 20.46], [-6.47, -2.46, 19.36], [-7.95, -1.82, 18.22], [-8.94, 6.44, 29.26], [-9.13, -4.43, 27.05], [-7.61, 7.42, 25.93], [-8.94, 6.44, 24.79], [-9.13, -4.43, 22.64], [-8.94, 6.44, 20.46], [-7.6, 7.43, 19.32], [-9.12, -4.44, 18.19], [-10.08, 3.8, 29.26], [-10.27, 5.45, 27.05], [-8.75, 4.79, 25.93], [-10.08, 3.8, 24.79], [-10.27, 5.45, 22.64], [-10.06, 3.81, 20.48], [-8.76, 4.8, 19.32], [-10.31, 5.46, 18.23], [-7.23, 4.13, 29.26], [-7.42, 5.78, 27.05], [-5.9, 5.12, 25.93], [-7.23, 4.13, 24.79], [-7.42, 5.78, 22.64], [-7.23, 4.13, 20.47], [-5.89, 5.12, 19.32], [-7.41, 5.78, 18.22], [-8.37, 1.5, 29.26], [-8.56, 3.14, 27.05], [-7.04, 2.49, 25.93], [-8.37, 1.5, 24.79], [-8.56, 3.14, 22.64], [-8.37, 1.5, 20.46], [-7.05, 2.48, 19.32], [-8.57, 3.15, 18.22], [-9.51, -1.13, 29.26], [-9.7, 0.51, 27.05], [-8.18, -0.14, 25.93], [-9.51, -1.13, 24.79], [-9.7, 0.51, 22.64], [-9.52, -1.13, 20.44], [-8.19, -0.16, 19.31], [-9.7, 0.53, 18.19], [-10.65, -3.76, 29.26], [-0.01, 4.13, 27.05], [-9.32, -2.78, 25.93], [-10.65, -3.77, 24.79], [-0.01, 4.13, 22.64], [-10.65, -3.76, 20.44], [-9.32, -2.78, 19.29], [-0.01, 4.13, 18.17], [-0.96, -0.14, 29.26], [-1.15, 1.5, 27.05], [-10.46, -5.41, 25.93], [-0.96, -0.15, 24.79], [-1.15, 1.5, 22.64], [-0.94, -0.12, 20.49], [-10.47, -5.4, 19.31], [-1.2, 1.47, 18.22], [-2.1, 9.73, 29.26], [-2.29, -1.13, 27.05], [-0.77, 10.72, 25.93], [-2.1, 9.73, 24.79], [-2.29, -1.14, 22.64], [-2.08, 9.72, 20.52], [-0.78, 10.74, 19.37], [-2.34, -1.14, 18.3], [-0.39, 7.42, 29.26], [-0.58, 9.07, 27.05], [-9.89, 2.16, 25.93], [-0.39, 7.42, 24.79], [-0.58, 9.07, 22.64], [-0.37, 7.41, 20.47], [-9.9, 2.17, 19.32], [-0.61, 9.12, 18.25], [-1.53, 4.79, 29.26], [-1.72, 6.44, 27.05], [-0.2, 5.78, 25.93], [-1.53, 4.79, 24.79], [-1.72, 6.43, 22.64], [-1.52, 4.79, 20.44], [-0.2, 5.78, 19.29], [-1.72, 6.49, 18.22], [-2.67, 2.16, 29.26], [-2.86, 3.8, 27.05], [-1.34, 3.15, 25.93], [-2.67, 2.16, 24.79], [-2.86, 3.8, 22.64], [-2.67, 2.18, 20.47], [-1.34, 3.14, 19.3], [-2.88, 3.8, 18.19]], "relaxed_positions_A": [[-9.01, -1.03, 6.58], [-7.21, -2.07, 7.87], [-9.01, -3.11, 9.26], [-7.24, -2.1, 12.66], [-9.04, -3.15, 13.96], [-9.05, -1.06, 15.38], [-5.4, -1.03, 6.58], [-3.6, -2.07, 7.87], [-5.4, -3.11, 9.26], [-3.63, 10.41, 12.66], [-5.43, 9.36, 13.96], [-5.43, -1.05, 15.34], [-7.2, 2.1, 6.58], [-5.4, 1.06, 7.87], [-7.2, 0.01, 9.26], [-5.43, 1.03, 12.66], [-7.22, -0.02, 13.97], [-7.23, 2.07, 15.36], [-9.01, 5.22, 6.58], [-7.21, 4.18, 7.87], [-9.01, 3.14, 9.26], [-7.24, 4.16, 12.67], [-9.03, 3.11, 13.99], [-9.04, 5.2, 15.36], [-3.59, 2.1, 6.58], [-1.79, 1.06, 7.87], [-3.59, 0.01, 9.26], [-1.82, 1.04, 12.66], [-3.63, -0.01, 13.96], [-3.61, 2.08, 15.35], [-5.4, 5.22, 6.58], [-3.6, 4.18, 7.87], [-5.4, 3.14, 9.26], [-3.62, 4.16, 12.66], [-5.43, 3.13, 13.99], [-5.43, 5.2, 15.36], [-7.2, -4.16, 6.58], [-5.4, 7.31, 7.87], [-7.2, 6.27, 9.26], [-5.43, 7.29, 12.66], [-7.24, 6.24, 13.99], [-7.25, 8.33, 15.35], [-10.81, -4.16, 6.58], [-9.01, -5.2, 7.87], [-10.81, -6.24, 9.26], [-9.05, 7.29, 12.66], [-0.03, 12.49, 13.97], [-0.01, 2.08, 15.37], [-1.79, 5.22, 6.58], [-10.82, -2.07, 7.87], [-1.79, 3.14, 9.26], [-0.01, 4.16, 12.66], [-1.83, 3.13, 13.96], [-1.81, 5.19, 15.37], [-3.59, 8.35, 6.58], [-1.79, 7.31, 7.87], [-3.59, 6.27, 9.26], [-1.81, 7.28, 12.66], [-3.62, 6.26, 13.97], [-3.63, 8.32, 15.34], [-10.81, 2.1, 6.58], [-9.01, 1.06, 7.87], [-10.81, 0.01, 9.26], [-9.04, 1.03, 12.66], [0.0, 6.25, 13.96], [-0.01, 8.31, 15.36], [-1.79, -1.03, 6.58], [-10.82, 4.18, 7.87], [-1.79, 9.39, 9.26], [-0.01, 10.41, 12.66], [-1.82, 9.38, 13.96], [-1.82, -1.05, 15.34], [-3.24, 7.1, 29.23], [-3.43, 8.74, 27.03], [-1.91, 8.09, 25.9], [-3.24, 7.1, 24.76], [-3.43, 8.74, 22.61], [-3.23, 7.08, 20.46], [-1.9, 8.09, 19.34], [-3.41, 8.77, 18.27], [-3.81, -0.47, 29.23], [-4.0, 1.17, 27.03], [-2.48, 0.52, 25.9], [-3.81, -0.47, 24.76], [-4.0, 1.17, 22.61], [-3.82, -0.46, 20.48], [-2.49, 0.52, 19.34], [-4.03, 1.13, 18.23], [-4.95, 9.4, 29.23], [-5.14, -1.46, 27.03], [-3.62, 10.39, 25.9], [-4.95, 9.4, 24.76], [-5.14, -1.46, 22.61], [-4.96, 9.39, 20.49], [-3.62, 10.39, 19.38], [-5.12, -1.5, 18.27], [-6.09, 6.77, 29.23], [-6.28, 8.41, 27.03], [-4.76, 7.76, 25.9], [-6.09, 6.77, 24.76], [-6.28, 8.41, 22.61], [-6.1, 6.75, 20.45], [-4.74, 7.75, 19.34], [-6.23, 8.41, 18.23], [-4.38, 4.47, 29.23], [-4.57, 6.11, 27.03], [-3.05, 5.45, 25.9], [-4.38, 4.46, 24.76], [-4.57, 6.11, 22.61], [-4.38, 4.46, 20.43], [-3.03, 5.45, 19.29], [-4.54, 6.14, 18.21], [-5.52, 1.83, 29.23], [-5.71, 3.48, 27.03], [-4.19, 2.82, 25.9], [-5.52, 1.83, 24.76], [-5.71, 3.47, 22.61], [-5.53, 1.84, 20.44], [-4.19, 2.81, 19.29], [-5.71, 3.46, 18.19], [-6.66, -0.8, 29.23], [-6.85, 0.84, 27.03], [-5.33, 0.19, 25.9], [-6.66, -0.8, 24.76], [-6.85, 0.84, 22.61], [-6.68, -0.8, 20.46], [-5.34, 0.17, 19.34], [-6.84, 0.79, 18.21], [-7.8, -3.43, 29.23], [-7.99, -1.79, 27.03], [-6.47, -2.45, 25.9], [-7.8, -3.43, 24.76], [-7.99, -1.79, 22.61], [-7.82, -3.45, 20.45], [-6.47, -2.46, 19.34], [-7.96, -1.83, 18.21], [-8.94, 6.44, 29.23], [-9.13, -4.42, 27.03], [-7.61, 7.43, 25.9], [-8.94, 6.44, 24.76], [-9.13, -4.42, 22.61], [-8.94, 6.44, 20.44], [-7.61, 7.42, 19.29], [-9.13, -4.43, 18.19], [-10.08, 3.81, 29.23], [-10.27, 5.45, 27.03], [-8.75, 4.79, 25.9], [-10.08, 3.81, 24.76], [-10.27, 5.45, 22.61], [-10.06, 3.81, 20.45], [-8.76, 4.8, 19.28], [-10.32, 5.46, 18.21], [-7.23, 4.14, 29.23], [-7.42, 5.78, 27.03], [-5.9, 5.12, 25.9], [-7.23, 4.14, 24.76], [-7.42, 5.78, 22.61], [-7.23, 4.13, 20.43], [-5.89, 5.12, 19.28], [-7.41, 5.79, 18.19], [-8.37, 1.5, 29.23], [-8.56, 3.15, 27.03], [-7.04, 2.49, 25.9], [-8.37, 1.5, 24.76], [-8.56, 3.15, 22.61], [-8.37, 1.5, 20.43], [-7.05, 2.48, 19.28], [-8.57, 3.15, 18.19], [-9.51, -1.13, 29.23], [-9.7, 0.51, 27.03], [-8.18, -0.14, 25.9], [-9.51, -1.13, 24.76], [-9.7, 0.51, 22.61], [-9.52, -1.14, 20.43], [-8.19, -0.16, 19.29], [-9.7, 0.52, 18.18], [-10.65, -3.76, 29.23], [-0.01, 4.13, 27.03], [-9.32, -2.78, 25.9], [-10.65, -3.76, 24.76], [-0.01, 4.13, 22.61], [-10.66, -3.76, 20.43], [-9.32, -2.78, 19.28], [-0.01, 4.13, 18.17], [-0.96, -0.14, 29.23], [-1.15, 1.5, 27.03], [-10.46, -5.41, 25.9], [-0.96, -0.14, 24.76], [-1.15, 1.5, 22.61], [-0.96, -0.13, 20.46], [-10.47, -5.4, 19.3], [-1.19, 1.48, 18.21], [-2.1, 9.73, 29.23], [-2.29, -1.13, 27.03], [-0.77, 10.72, 25.9], [-2.1, 9.73, 24.76], [-2.29, -1.13, 22.61], [-2.09, 9.73, 20.49], [-0.78, 10.73, 19.35], [-2.32, -1.14, 18.27], [-0.39, 7.43, 29.23], [-0.58, 9.07, 27.03], [-9.89, 2.16, 25.9], [-0.39, 7.43, 24.76], [-0.58, 9.07, 22.61], [-0.37, 7.42, 20.45], [-9.9, 2.16, 19.29], [-0.6, 9.11, 18.23], [-1.53, 4.79, 29.23], [-1.72, 6.44, 27.03], [-0.2, 5.78, 25.9], [-1.53, 4.79, 24.76], [-1.72, 6.44, 22.61], [-1.53, 4.79, 20.43], [-0.2, 5.78, 19.28], [-1.71, 6.48, 18.21], [-2.67, 2.16, 29.23], [-2.86, 3.8, 27.03], [-1.34, 3.15, 25.9], [-2.67, 2.16, 24.76], [-2.86, 3.8, 22.61], [-2.68, 2.18, 20.44], [-1.34, 3.15, 19.28], [-2.87, 3.81, 18.18]], "largest_force_eV_per_A": 0.022}, "run_times": ["structure search with the learned potential PET-MAD and D3 (224 atoms): 237 s on 16 vCPUs (AMD EPYC).", "r²SCAN+rVV10 relaxation of a slab in our DFT code, 3 runs (72 to 224 atoms): 183 to 2,987 s each on 16 vCPUs (AMD EPYC).", "r²SCAN+rVV10 single point of a slab in our DFT code, 2 runs (224 atoms): 913 to 1,016 s each on 60 vCPUs (AMD EPYC).", "r²SCAN+rVV10 single point of a slab in our DFT code (72 atoms): 391 s on 16 vCPUs (Intel Xeon).", "r²SCAN+rVV10 relaxation of a slab in our DFT code, 2 runs (152 atoms): 119 to 145 s each on 16 vCPUs (AMD EPYC, Intel Xeon).", "r²SCAN+rVV10 single point of a slab in our DFT code, 2 runs (152 atoms): 80 to 257 s each on 16 vCPUs (AMD EPYC)."]}